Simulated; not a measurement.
{"series": "One S atom in each repeat of the asymmetric 52.2° boundary (3 -4 0)/(2 -11 10) (Σ75) of Mo (bcc)", "what_changes": "its site, of which the three lowest are chosen and the rest sampled", "about": "These values are gathered from the members' own records, and the series may have further members that aren't given here. A pair of members is compared in the methods that have both. The methods disagree on it if two put it in opposite orders, each by more than any stated margin, and it's otherwise too close to tell if one is within that margin. Signs are counted likewise. A percentage is null where the mean size is within the margin. Agreement between methods doesn't show that they're right.", "quantities": [{"quantity": "the added specific resistance at 300 K, in fΩ m²", "methods_and_checks": ["Plane-wave DFT, of one flat boundary in a small repeat, which r²SCAN relaxed from learned potentials' proposals. Clean, it has about 0.94 fΩ m² in r²SCAN. A resistance is from the Landauer transmission, and leaves out the perfect crystals' ballistic one. We found no usable measurement of what a known amount of an impurity adds to a boundary's resistance. On elemental metals' clean boundaries this method missed its lab check, as in earlier studies, since real polycrystals resisted up to several times as much. These energies haven't been compared with measurements."], "members": [{"member": "number 1 of a learned potential's 93 sites", "r²SCAN": 0.022, "PBEsol": 0.02, "LAK": 0.021}, {"member": "number 2 of a learned potential's 93 sites", "r²SCAN": 0.025, "PBEsol": 0.022, "LAK": 0.028}, {"member": "number 3 of a learned potential's 93 sites", "r²SCAN": 0.041, "PBEsol": 0.037, "LAK": 0.041}, {"member": "number 13 of a learned potential's 93 sites", "r²SCAN": 0.024, "PBEsol": 0.019, "LAK": 0.028}, {"member": "number 31 of a learned potential's 93 sites", "note": "The host has changed its form, which the added resistance includes. With the guests taken out again, r²SCAN relaxes it to 0.44 eV a repeat above the clean form, where it has 0.969 fΩ m² against the clean form's 0.945.", "r²SCAN": 0.101, "PBEsol": 0.093, "LAK": 0.108}, {"member": "number 49 of a learned potential's 93 sites", "r²SCAN": 0.048, "PBEsol": 0.042, "LAK": 0.05}, {"member": "number 67 of a learned potential's 93 sites", "r²SCAN": 0.047, "PBEsol": 0.044, "LAK": 0.046}, {"member": "number 85 of a learned potential's 93 sites", "note": "The host has changed its form, which the added resistance includes. With the guests taken out again, r²SCAN relaxes it to 3.84 eV a repeat above the clean form, where it has 1.03 fΩ m² against the clean form's 0.945.", "r²SCAN": 0.107, "PBEsol": 0.099, "LAK": 0.111}], "agreement": {"margin": 0.01, "all methods": {"on_each_member's_sign": {"agree": 8, "disagree": 0}, "on_each_pair's_order": {"agree": 21, "disagree": 0, "too_close_to_tell": 7}}, "PBEsol against r²SCAN": {"on_each_member's_sign": {"agree": 8, "disagree": 0}, "on_each_pair's_order": {"agree": 21, "disagree": 0, "too_close_to_tell": 7}, "mean_difference": -0.00488, "mean_absolute_difference_as_percent_of_the_mean_size": 9.4, "mean_absolute_difference_in_changes_between_members_as_percent_of_their_mean_size": 7.3}, "LAK against r²SCAN": {"on_each_member's_sign": {"agree": 8, "disagree": 0}, "on_each_pair's_order": {"agree": 21, "disagree": 0, "too_close_to_tell": 7}, "mean_difference": 0.00225, "mean_absolute_difference_as_percent_of_the_mean_size": 5.3, "mean_absolute_difference_in_changes_between_members_as_percent_of_their_mean_size": 8.9}}}, {"quantity": "the segregation energy from the bulk, in eV for each guest, which favours the boundary if negative", "methods_and_checks": ["Plane-wave DFT, of one flat boundary in a small repeat, which r²SCAN relaxed from learned potentials' proposals. Clean, it has about 0.94 fΩ m² in r²SCAN. A resistance is from the Landauer transmission, and leaves out the perfect crystals' ballistic one. We found no usable measurement of what a known amount of an impurity adds to a boundary's resistance. On elemental metals' clean boundaries this method missed its lab check, as in earlier studies, since real polycrystals resisted up to several times as much. These energies haven't been compared with measurements."], "members": [{"member": "number 1 of a learned potential's 93 sites", "r²SCAN": -3.06, "PBEsol": -2.77, "RPBE": -2.71}, {"member": "number 2 of a learned potential's 93 sites", "r²SCAN": -3.02, "PBEsol": -2.71, "RPBE": -2.64}, {"member": "number 3 of a learned potential's 93 sites", "r²SCAN": -2.93, "PBEsol": -2.65, "RPBE": -2.58}, {"member": "number 13 of a learned potential's 93 sites", "r²SCAN": -2.04, "PBEsol": -1.75, "RPBE": -1.78}, {"member": "number 31 of a learned potential's 93 sites", "note": "The host has changed its form, which the added resistance includes. With the guests taken out again, r²SCAN relaxes it to 0.44 eV a repeat above the clean form, where it has 0.969 fΩ m² against the clean form's 0.945.", "r²SCAN": -1.52, "PBEsol": -1.28, "RPBE": -1.31}, {"member": "number 49 of a learned potential's 93 sites", "r²SCAN": -0.74, "PBEsol": -0.56, "RPBE": -0.62}, {"member": "number 67 of a learned potential's 93 sites", "r²SCAN": -0.27, "PBEsol": -0.03, "RPBE": -0.13}, {"member": "number 85 of a learned potential's 93 sites", "note": "The host has changed its form, which the added resistance includes. With the guests taken out again, r²SCAN relaxes it to 3.84 eV a repeat above the clean form, where it has 1.03 fΩ m² against the clean form's 0.945.", "r²SCAN": 0.4, "PBEsol": 0.55, "RPBE": 0.46}], "agreement": {"margin": 0.1, "all methods": {"on_each_member's_sign": {"agree": 7, "disagree": 0, "too_close_to_tell": 1}, "on_each_pair's_order": {"agree": 26, "disagree": 0, "too_close_to_tell": 2}}, "PBEsol against r²SCAN": {"on_each_member's_sign": {"agree": 7, "disagree": 0, "too_close_to_tell": 1}, "on_each_pair's_order": {"agree": 26, "disagree": 0, "too_close_to_tell": 2}, "mean_difference": 0.248, "mean_absolute_difference_as_percent_of_the_mean_size": 14.2, "mean_absolute_difference_in_changes_between_members_as_percent_of_their_mean_size": 4.1}, "RPBE against r²SCAN": {"on_each_member's_sign": {"agree": 8, "disagree": 0}, "on_each_pair's_order": {"agree": 26, "disagree": 0, "too_close_to_tell": 2}, "mean_difference": 0.234, "mean_absolute_difference_as_percent_of_the_mean_size": 13.4, "mean_absolute_difference_in_changes_between_members_as_percent_of_their_mean_size": 9.0}}}]}